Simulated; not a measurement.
{"formula": "C12H10N2O3", "space_group": "P-1", "property": "electric field gradients and quadrupole couplings", "method": {"name": "r²SCAN+rVV10", "program": "dft", "known_error": "In our tests on 74 crystals, 83 quadrupole couplings of various elements lay typically 10% from the measured ones, and within 25% four times in five, though small ones can be far off."}, "notes": ["The gradients are for atoms at rest. Vzz is the tensor's principal value of largest size. A coupling is the size of eQVzz/h, for the isotope's tabulated quadrupole moment Q (Stone, IAEA, INDC(NDS)-0833, 2021). A site's number counts its element's sites in the structure's order.", "Our tests had no ²H, and no ¹⁴N in a molecule. Where water or a CH₃, NH₃ or NH₄ group turns, a measured coupling is an average, and can be far smaller.", "The remaining notes are on the crystal's structure and ground state.", "In a crystal of molecules, the gap in r²SCAN+rVV10 was typically 35 to 45% narrower than by G₀W₀ in our tests."], "values": {"sites": {"C1": {"Vzz_1e21_V_per_m2": 2.62, "asymmetry": 0.18}, "C2": {"Vzz_1e21_V_per_m2": 3.05, "asymmetry": 0.08}, "C3": {"Vzz_1e21_V_per_m2": 3.72, "asymmetry": 0.59}, "C4": {"Vzz_1e21_V_per_m2": 4.84, "asymmetry": 0.15}, "C5": {"Vzz_1e21_V_per_m2": 2.62, "asymmetry": 0.53}, "C6": {"Vzz_1e21_V_per_m2": 2.79, "asymmetry": 0.21}, "C7": {"Vzz_1e21_V_per_m2": 2.38, "asymmetry": 0.07}, "C8": {"Vzz_1e21_V_per_m2": 2.78, "asymmetry": 0.12}, "C9": {"Vzz_1e21_V_per_m2": 3.08, "asymmetry": 0.07}, "C10": {"Vzz_1e21_V_per_m2": -2.41, "asymmetry": 0.52}, "C11": {"Vzz_1e21_V_per_m2": 3.91, "asymmetry": 0.25}, "C12": {"Vzz_1e21_V_per_m2": 2.79, "asymmetry": 0.54}, "H1": {"Vzz_1e21_V_per_m2": 2.61, "asymmetry": 0.09, "isotope": "2H", "quadrupole_coupling_size_MHz": 0.18, "highest_NQR_line_MHz": 0.139}, "H2": {"Vzz_1e21_V_per_m2": 2.92, "asymmetry": 0.06, "isotope": "2H", "quadrupole_coupling_size_MHz": 0.202, "highest_NQR_line_MHz": 0.154}, "H3": {"Vzz_1e21_V_per_m2": 2.85, "asymmetry": 0.07, "isotope": "2H", "quadrupole_coupling_size_MHz": 0.197, "highest_NQR_line_MHz": 0.151}, "H4": {"Vzz_1e21_V_per_m2": 2.8, "asymmetry": 0.06, "isotope": "2H", "quadrupole_coupling_size_MHz": 0.194, "highest_NQR_line_MHz": 0.148}, "H5": {"Vzz_1e21_V_per_m2": 2.91, "asymmetry": 0.07, "isotope": "2H", "quadrupole_coupling_size_MHz": 0.201, "highest_NQR_line_MHz": 0.154}, "H6": {"Vzz_1e21_V_per_m2": 2.91, "asymmetry": 0.07, "isotope": "2H", "quadrupole_coupling_size_MHz": 0.201, "highest_NQR_line_MHz": 0.154}, "H7": {"Vzz_1e21_V_per_m2": 2.9, "asymmetry": 0.05, "isotope": "2H", "quadrupole_coupling_size_MHz": 0.2, "highest_NQR_line_MHz": 0.153}, "H8": {"Vzz_1e21_V_per_m2": 2.85, "asymmetry": 0.06, "isotope": "2H", "quadrupole_coupling_size_MHz": 0.197, "highest_NQR_line_MHz": 0.151}, "H9": {"Vzz_1e21_V_per_m2": 2.83, "asymmetry": 0.05, "isotope": "2H", "quadrupole_coupling_size_MHz": 0.195, "highest_NQR_line_MHz": 0.149}, "H10": {"Vzz_1e21_V_per_m2": 2.63, "asymmetry": 0.08, "isotope": "2H", "quadrupole_coupling_size_MHz": 0.182, "highest_NQR_line_MHz": 0.14}, "O1": {"Vzz_1e21_V_per_m2": 17.0, "asymmetry": 0.4, "isotope": "17O", "quadrupole_coupling_size_MHz": 10.5, "highest_NQR_line_MHz": 3.07}, "O2": {"Vzz_1e21_V_per_m2": -21.8, "asymmetry": 0.74, "isotope": "17O", "quadrupole_coupling_size_MHz": 13.5, "highest_NQR_line_MHz": 3.72}, "O3": {"Vzz_1e21_V_per_m2": -22.6, "asymmetry": 0.66, "isotope": "17O", "quadrupole_coupling_size_MHz": 14.0, "highest_NQR_line_MHz": 3.92}, "N1": {"Vzz_1e21_V_per_m2": -8.83, "asymmetry": 0.03, "Vzz_axis": "at 62° to its shortest bond (to C)", "isotope": "14N", "quadrupole_coupling_size_MHz": 4.36, "highest_NQR_line_MHz": 3.31}, "N2": {"Vzz_1e21_V_per_m2": -2.11, "asymmetry": 0.29, "Vzz_axis": "at 61° to its shortest bond (to O)", "isotope": "14N", "quadrupole_coupling_size_MHz": 1.04, "highest_NQR_line_MHz": 0.857}}}, "structure": {"cell": {"a": 6.994, "b": 7.575, "c": 10.848, "alpha": 84.3, "beta": 82, "gamma": 62.74}, "sites": [["C", "2i", 0.2019, 0.4769, 0.2197], ["C", "2i", 0.2002, 0.3165, 0.2931], ["C", "2i", 0.2287, 0.0551, 0.7516], ["C", "2i", 0.2314, 0.6467, 0.0144], ["C", "2i", 0.2321, 0.4696, 0.09], ["C", "2i", 0.2314, 0.1456, 0.238], ["C", "2i", 0.2491, 0.0327, 0.6241], ["C", "2i", 0.2647, 0.2978, 0.0356], ["C", "2i", 0.2648, 0.1365, 0.1091], ["C", "2i", 0.2699, 0.7401, 0.8011], ["C", "2i", 0.281, 0.8524, 0.5845], ["C", "2i", 0.2958, 0.7028, 0.6731], ["H", "2i", 0.0762, 0.7792, 0.0295], ["H", "2i", 0.1757, 0.3265, 0.3933], ["H", "2i", 0.1832, 0.6071, 0.2639], ["H", "2i", 0.2069, 0.1934, 0.7858], ["H", "2i", 0.232, 0.0194, 0.295], ["H", "2i", 0.2451, 0.1524, 0.5595], ["H", "2i", 0.2922, 0.2903, 0.9351], ["H", "2i", 0.2906, 0.0046, 0.0641], ["H", "2i", 0.302, 0.8216, 0.4869], ["H", "2i", 0.357, 0.6815, 0.0383], ["O", "2i", 0.2732, 0.5998, 0.8852], ["O", "2i", 0.2771, 0.5119, 0.5287], ["O", "2i", 0.43, 0.3626, 0.695], ["N", "2i", 0.2344, 0.9152, 0.8379], ["N", "2i", 0.3363, 0.5135, 0.6303]], "relaxed_in": "r²SCAN+rVV10", "starting_structure": "a measured one from the Crystallography Open Database"}, "ground_state": {"method": "r²SCAN+rVV10", "program": "dft", "energy_above_hull_meV_per_atom": 359, "magnetic_order": "none"}, "notes_on_the_results": {"notes": ["By Löwdin's projections, N1's p orbital along the axis of Vzz holds 1.60 electrons, and the two across it 1.17 each on average; N2's p orbital along the axis of Vzz holds 1.13 electrons, and the two across it 1.06 each on average. These counts move charge from anions to cations, so they compare only between sites with like neighbours, and to about 0.03 electron. In our tests such counts followed large changes of a gradient, but not always those of about 10%.", "The remaining notes are on the crystal's structure and ground state.", "Its volume ends 8% smaller than in the measured structure from which it began. The calculation leaves out thermal and zero-point expansion."]}, "run_times": {"this_property": ["r²SCAN+rVV10 single point with electric field gradients (54 atoms, 80 k-points): 20 s on 16 vCPUs (AMD EPYC).", "r²SCAN+rVV10 single point (54 atoms, 80 k-points): 53 s on 16 vCPUs (Intel Xeon).", "Together these used 19 vCPU-minutes."]}}